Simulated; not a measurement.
{"formula": "PtGaSi", "space_group": "P4/nmm", "property": "optical response and colour of a metal", "method": {"name": "r²SCAN", "program": "dft", "known_error": "In our tests on 21 metals, its reflectance near 633 nm missed the measured one by 4 percentage points in the median, but by 19 to 28 in copper, TiN and AuAl₂, and in an earlier test by 38 in VN."}, "notes": ["The spectrum is that of independent particles, without local fields or spin–orbit coupling. The free electrons' damping isn't calculated, but taken as 0.1 eV. The transitions between bands are smeared by 0.1 eV, and their lifetimes, which would smooth peaks and dips, are left out.", "A reflectance is a flat surface's at normal incidence, and the colour is that of its mirror reflection in daylight. They and ε are means over polarisations. The film is free-standing and has that mean ε, and the sunlight is AM1.5G. The sphere is far smaller than the wavelength, and a value for a range is a mean over photon energy.", "The lowest plasmon is taken as the first energy at which ε₁ rises through zero with an ε₂ under 2, or under 5 if that zero is sharp. The strongest peak of energy loss can lie far higher. Over 8 eV ε₁ often grazes zero, so the plasmon can be many eV wide, and another zero could have counted. Its energy hasn't been tested against measurement."], "structure": {"origin_choice": 2, "cell": {"a": 4.106, "c": 5.917}, "sites": [["Pt", "2c", 0.25, 0.25, 0.2768], ["Ga", "2a", 0.75, 0.25, 0], ["Si", "2b", 0.75, 0.25, 0.5]], "relaxed_in": "r²SCAN", "starting_structure": "a calculated one from the Alexandria database"}, "values": {"unscreened_plasma_energy_of_free_electrons_eV": 6.61, "least_unscreened_plasma_energy_over_polarisations_eV": 5.96, "polarisation_of_plasmon_and_onset": "across c", "lowest_plasmon_eV": 17.46, "interband_onset_eV": null, "reflectance_percent": {"450 nm": 41, "550 nm": 46, "633 nm": 62, "650 nm": 64}, "permittivity_at_633_nm": {"ε1": -7.2, "ε2": 8.9}, "interband_ε2": {"0.5 eV": 52, "0.75 eV": 29, "1 eV": 22, "1.25 eV": 17, "1.5 eV": 11, "2 eV": 8.1, "3 eV": 10, "5 eV": 7.1}, "plasmonic_quality_−ε1/ε2_at_633_nm": 0.82, "colour_CIELAB": {"L*": 75, "a*": 9, "b*": 9, "C*": 13}, "sunlight_absorbed_by_an_opaque_piece_percent": 33, "daylight_through_a_10_nm_film_percent": 44, "width_of_hyperbolic_range_eV": 0.0, "absorption_of_a_small_sphere_in_water_um2_per_um3": {"400 to 700 nm": 24, "700 to 1350 nm": 4.4}, "mean_interband_ε2_from_800_to_2500_nm": 24}, "ground_state": {"method": "r²SCAN", "program": "dft", "energy_above_hull_meV_per_atom": 0, "magnetic_order": "none"}, "notes_on_the_results": {"notes": ["The free electrons' plasma energy is 6.61 eV (6.9 across c and 6.0 along c). The plasmon is given for light polarised across c, where the crystal conducts best. That polarisation's ε₁ first rises through zero at 2.51 eV, but with an ε₂ of 9.6 that is too damped to count as a plasmon. The lowest zero that is sharp, or has little loss, is the plasmon at 17.46 eV.", "Up to 8 eV, the mean ε₂ of the transitions between bands has local peaks of 11 at 4.1 eV and 7.8 at 6.5 eV. For light polarised across c, the ε₂ of the transitions between bands is already over 1 at 0.3 eV, the lowest energy that is looked at, so no onset is given. A clear window, in which it stays under 1 just above the plasmon, is looked for only where the plasmon lies under 5 eV.", "At 633 nm, depending on the polarisation, it reflects 64% across c and 57% along c, a contrast of 7 points.", "The absorption of a small sphere of it in water has no strong, clear peak between 0.5 and 5 eV, but rises to 67 μm² per μm³ by 5 eV. The sphere's plasmon needs ε₁ near −3.5 and a small ε₂.", "From 6.45 eV to 6.82 eV, ε₁ is negative for one polarisation and positive for another, and that is the widest of several such stretches. But to count as hyperbolic it has to be larger in size than ε₂ in both, and no such range is 0.05 eV wide. Within that stretch it comes nearest at 6.61 eV, where ε is 0.70 + 7.7i across c and −0.72 + 7.8i along c.", "The remaining notes are on the crystal's structure and ground state.", "The crystal's relaxation began in space group C2/m with 6 atoms in the primitive cell, and ended within 0.03 Å of the higher symmetry of space group P4/nmm."]}, "run_times": {"this_property": ["r²SCAN single point with independent-particle optics (6 atoms, 576 k-points, 77 bands, k·p interpolation between the k-points): 76 s on 4 vCPUs (AMD EPYC)."]}}